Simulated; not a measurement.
{"formula": "SrVTeO6", "space_group": "P312", "property": "magnetic ordering temperature, exchange couplings and magnons", "method": {"name": "r²SCAN fit to collinear orders' energies, with a classical Monte Carlo", "program": "The DFT code and UppASD 6.0.2", "known_error": "On insulators in our tests, it came within a quarter of the measured ordering temperature for 8 of 17, and was mostly too high."}, "notes": ["These values belong to the calculated collinear order, which may well not be the real one, and another order would have others.", "The couplings are from the energies of collinear orders, with the relaxed crystal held. 16 runs were made, in cells of up to 36 atoms. The k-meshes have 36 to 108 points.", "The model leaves out anisotropy, which can hold a collinear order against a small gain.", "The Curie–Weiss temperature is much rougher than an ordering temperature, and can have the wrong sign where couplings compete.", "A coupling's neighbours are the number of such pairs that an atom of its first site has, on average.", "With the same couplings, quantum spins S would have mean-field and Curie–Weiss temperatures (S + 1)/S times as large as these classical ones.", "The values leave out spin–orbit coupling.", "The remaining notes are on the crystal's structure and ground state.", "r²SCAN can choose the wrong magnetic order, or give one to a crystal that really has none."], "caution": "Some of these results are doubtful; see the notes after them.", "structure": {"cell": {"a": 5.165, "c": 5.351}, "sites": [["Sr", "1a", 0, 0, 0], ["V", "1d", "1/3", "2/3", 0.5], ["Te", "1f", "2/3", "1/3", 0.5], ["O", "6l", 0.388, 0.0004, 0.7026]], "relaxed_in": "r²SCAN", "starting_structure": "a calculated one, made by putting other elements into a structure from the Materials Project or the Crystallography Open Database and relaxing it with the learned potential PET-OMat"}, "values": {"neel_temperature_K": null, "mean_field_temperature_K": null, "curie_weiss_temperature_K": -41, "model_keeps_the_order": false, "magnon_bandwidth_meV": null, "mean_spins_with_what_they_induce_μB": {"V": 1.0}, "chief_couplings": [{"pair": "V–V", "distance_Å": 5.16, "neighbours": 6, "spins": "67% opposed", "J_meV": -1.72}, {"pair": "V–V", "distance_Å": 5.35, "neighbours": 2, "spins": "opposed", "J_meV": -0.08}, {"pair": "V–V", "distance_Å": 8.95, "neighbours": 6, "spins": "67% opposed", "J_meV": -0.03}]}, "ground_state": {"method": "r²SCAN", "program": "dft", "energy_above_hull_meV_per_atom": 22, "magnetic_order": "antiferromagnetic"}, "notes_on_the_results": {"notes": ["They are fitted to E = −Σ J e·e over pairs of unit vectors, so a positive J favours parallel spins. There are 5 couplings, out to 8.9 Å, which take in those of longer bonds. Of the couplings, 2 are too small to tell from none, and taken as none. The fit misses the energies by 0.01 meV per spin, where those energies span 7.1 meV per spin.", "All of one atom's couplings add up to: V +3.65 meV. In such a sum each counts as positive where it favours this order. In the model, parallel spins lie 7.1 meV per spin above this order, with the structure held.", "Cooled in UppASD, the model ends in a spiral or canted state, 0.74 meV per spin below this order. That gain is 28.8% of the cooled state's energy. In that state the V–V pairs at 5.16 Å that are parallel in this order have a mean cosine of −0.50, and the V–V pairs at 5.16 Å that are opposed in this order have a mean cosine of −0.50.", "In a classical Monte Carlo (UppASD) the cooled state orders at 7.6 K, against 20 K in mean field. Since that state isn't the collinear order that was calculated, neither of its temperatures is given as a value.", "The remaining notes are on the crystal's structure and ground state.", "Without a U, the gap in r²SCAN of a compound with moments on an open d shell can be several times too narrow."]}, "run_times": {"this_property": ["r²SCAN single point, 14 runs (spin-polarised): from 14 s (18 atoms, 90 k-points) to 43 s (36 atoms, 54 k-points) on 16 vCPUs (AMD EPYC), summing to 6.2 min.", "r²SCAN single point, 2 runs (18 atoms, 108 k-points, spin-polarised): 24 to 26 s each on 4 vCPUs (AMD EPYC).", "UppASD, classical Heisenberg Monte Carlo temperature scan with the model's ground state (2 spins and 14 couplings per cell, supercells of some thousands of spins): 16 s on 16 vCPUs (Intel Xeon).", "Together these used 1.8 vCPU-hours."]}}